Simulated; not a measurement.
{"formula": "KCe2Br7", "space_group": "Cmmm", "property": "effective masses", "method": {"name": "r²SCAN+U without spin–orbit coupling or phonons, as the bare bands' conductivity masses, averaged over each edge's carriers at 300 K", "program": "The DFT code and BoltzTraP2 26.3.1"}, "notes": ["A carrier's mass is the harmonic mean over directions.", "The distance to the next band is the least at one k-point, among the states within 0.1 eV of the edge.", "The moments are held in their order, which a real crystal may have lost at 300 K. Another order, even of nearly the same energy, can halve or double a heavy mass.", "Values are capped at 50 mₑ. A heavier mass is only rough, and the interpolation's noise can make it far too light.", "These masses can depend strongly on the U, and with the same U two codes differed by a quarter in one of our tests. Real carriers in such a crystal may hop as small polarons, which are left out.", "The remaining notes are on the crystal's structure and ground state.", "In our tests on UO₂, CeO₂ and CeF₃, the gap in r²SCAN+U was about 1 to 3 eV too narrow (against the measured gaps in Chen and Kaltsoyannis, J. Phys. Chem. C 126, 11426, 2022; Lukens et al., Chemical Science, 2023; and Itoh et al., Journal of Luminescence, 2009).", "r²SCAN+U can choose the wrong magnetic order, or give one to a crystal that really has none."], "caution": "Some of these results are doubtful; see the notes after them.", "structure": {"cell": {"a": 9.311, "b": 14.723, "c": 5.795}, "sites": [["K", "2a", 0, 0, 0], ["Ce", "4j", 0, 0.3002, 0.5], ["Br", "2c", 0.5, 0, 0.5], ["Br", "4i", 0, 0.2826, 0], ["Br", "8q", 0.1883, 0.1354, 0.5]], "relaxed_in": "r²SCAN+U (U = 1 eV on Ce)", "starting_structure": "a calculated one from the Alexandria database"}, "values": {"electron_mass_mₑ": "over 50", "electron_masses_by_direction_mₑ": {"along c": 44, "along b": "over 50", "along a": "over 50"}, "electron_density_of_states_mass_mₑ": 38, "effective_density_of_conduction_states_at_300_K_per_cm3": 5.9e+21, "distance_to_the_next_conduction_band_of_its_spin_eV": 0.0, "hole_mass_mₑ": "over 50", "hole_masses_by_direction_mₑ": {"along a": "over 50", "along b": "over 50", "along c": "over 50"}, "hole_density_of_states_mass_mₑ": 30, "effective_density_of_valence_states_at_300_K_per_cm3": 4.1e+21, "distance_to_the_next_valence_band_of_its_spin_eV": 0.0}, "ground_state": {"method": "r²SCAN+U", "program": "dft", "energy_above_hull_meV_per_atom": 70, "magnetic_order": "antiferromagnetic", "kind_of_order_is_decided_in_this_method": false}, "notes_on_the_results": {"notes": ["Electrons: 43.7 mₑ along c, 94 along b and 99 along a, with a harmonic mean of 69. Their density-of-states mass, with all bands and valleys, is 38.0 mₑ. Two bands of one spin meet at the edge, to within 5 meV.", "Holes: 460 mₑ along a, 1400 along b and 1600 along c, with a harmonic mean of 850. Their density-of-states mass, with all bands and valleys, is 30.0 mₑ. Two bands of one spin meet at the edge, to within 5 meV.", "HSE06 puts a band edge in another valley, so the masses may differ from these.", "The gap of these bands, 2.05 eV, is well under HSE06's, 4.23, so their edges may be other states than the real ones, or have other shapes.", "The conduction band may be cerium's 4f, which r²SCAN misplaces.", "The magnetic cell is twice as large as the crystal's primitive cell. That folds the bands, so the next band can be the same one, brought from another wavevector.", "The interpolation failed our checks on a uniform k-mesh of 72 points, so these masses are from one of 192, with any finer points near the band edges.", "A check of the slopes at some points suggests that the interpolation makes the electrons about 10% too heavy.", "The remaining notes are on the crystal's structure and ground state.", "The magnetic order is undecided, since the lowest states are too close to rank with confidence.", "The gap depends on the order: in r²SCAN+U and on the same k-points, another state, with a net moment of 2.0 μB per formula unit, has a gap that is 0.14 eV narrower."], "on_the_method": {"known_error": "We have no test on magnets or on bands as narrow as its electrons' and holes', whose masses depend strongly on the functional and the U, and whose real carriers often hop as small polarons."}}, "run_times": {"this_property": ["r²SCAN+U single point with band energies, 11 runs (20 atoms, 48 k-points, spin-polarised): from 47 s (bands at 4 k-points) to 5.2 min (bands at 166 k-points) on 16 vCPUs, summing to 29 min.", "BoltzTraP2, band interpolation and Boltzmann transport, 2 runs (20 atoms, 16 bands): 5 s (49 irreducible k-points) and 5 s (172 irreducible k-points) on 4 vCPUs (Intel Xeon).", "Together these used 7.8 vCPU-hours."]}}